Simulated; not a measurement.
{"formula": "Cs3AsO4", "space_group": "Pnma", "property": "infrared spectrum", "method": {"name": "r²SCAN, from the harmonic vibrations at Γ and the Born charges", "program": "dft", "known_error": "In our tests of r²SCAN on 200 measured infrared and Raman lines of 41 crystals, half of the frequencies were within 1.6% and nine in ten within 7%, soft ones worst, but no intensity was compared with a measurement."}, "notes": ["By symmetry, the optical modes are 14Ag + 10B1g + 14B2g + 10B3g, seen in Raman spectra alone; 13B1u + 9B2u + 13B3u, seen in infrared spectra alone; and 10Au, seen in neither.", "Only a few kinds of bond are examined in naming a mode's motion, so it may also stretch others.", "The lines are at their harmonic, transverse frequencies. Stability away from Γ wasn't calculated. Intensities are areas, averaged over directions and for a mole of the formula as it's written. A relative one has the largest as 100, and is null where symmetry forbids the line. Brackets give the direction of the field that is absorbed. Only the main shares of the kinetic energy are given.", "The remaining notes are on the crystal's structure and ground state.", "The gap in r²SCAN is typically 20 to 30% too narrow, by our tests."], "caution": "Some of these results are doubtful; see the notes after them.", "values": {"infrared_active_lines": 35, "strongest_line_cm-1": 778, "its_intensity_km_per_mol": 586, "total_intensity_km_per_mol": 2930, "highest_polar_longitudinal_frequency_cm-1": 816, "lines": [{"frequency_cm-1": 29, "symmetry": "B3g", "relative_intensity": null, "raman_active": true, "kinetic_energy": "Cs 94%"}, {"frequency_cm-1": 36, "symmetry": "B1g", "relative_intensity": null, "raman_active": true, "kinetic_energy": "Cs 87%"}, {"frequency_cm-1": 39, "symmetry": "B3u (∥ a)", "relative_intensity": 0, "raman_active": false, "kinetic_energy": "Cs 80%"}, {"frequency_cm-1": 40, "symmetry": "Au", "relative_intensity": null, "raman_active": false, "kinetic_energy": "Cs 94%"}, {"frequency_cm-1": 40, "symmetry": "Ag", "relative_intensity": null, "raman_active": true, "kinetic_energy": "Cs 92%"}, {"frequency_cm-1": 42, "symmetry": "Au", "relative_intensity": null, "raman_active": false, "kinetic_energy": "Cs 84%"}, {"frequency_cm-1": 47, "symmetry": "B2g", "relative_intensity": null, "raman_active": true, "kinetic_energy": "Cs 98%"}, {"frequency_cm-1": 48, "symmetry": "Ag", "relative_intensity": null, "raman_active": true, "kinetic_energy": "Cs 82%"}, {"frequency_cm-1": 49, "symmetry": "B2u (∥ b)", "relative_intensity": 0, "raman_active": false, "kinetic_energy": "Cs 84%"}, {"frequency_cm-1": 49, "symmetry": "B1u (∥ c)", "relative_intensity": 0, "raman_active": false, "kinetic_energy": "Cs 95%"}, {"frequency_cm-1": 50, "symmetry": "B3g", "relative_intensity": null, "raman_active": true, "kinetic_energy": "Cs 83%"}, {"frequency_cm-1": 51, "symmetry": "B1g", "relative_intensity": null, "raman_active": true, "kinetic_energy": "Cs 86%"}, {"frequency_cm-1": 54, "symmetry": "Au", "relative_intensity": null, "raman_active": false, "kinetic_energy": "Cs 69%, O 17%"}, {"frequency_cm-1": 55, "symmetry": "B2g", "relative_intensity": null, "raman_active": true, "kinetic_energy": "Cs 72%"}, {"frequency_cm-1": 58, "symmetry": "B3g", "relative_intensity": null, "raman_active": true, "kinetic_energy": "Cs 63%, As 19%, O 18%"}, {"frequency_cm-1": 59, "symmetry": "B3u (∥ a)", "relative_intensity": 0, "raman_active": false, "kinetic_energy": "Cs 90%"}, {"frequency_cm-1": 62, "symmetry": "B2u (∥ b)", "relative_intensity": 0, "raman_active": false, "kinetic_energy": "Cs 99%"}, {"frequency_cm-1": 64, "symmetry": "Ag", "relative_intensity": null, "raman_active": true, "kinetic_energy": "Cs 84%"}, {"frequency_cm-1": 65, "symmetry": "Ag", "relative_intensity": null, "raman_active": true, "kinetic_energy": "Cs 93%"}, {"frequency_cm-1": 66, "symmetry": "B1g", "relative_intensity": null, "raman_active": true, "kinetic_energy": "O 45%, Cs 44%"}, {"frequency_cm-1": 66, "symmetry": "B2g", "relative_intensity": null, "raman_active": true, "kinetic_energy": "Cs 97%"}, {"frequency_cm-1": 67, "symmetry": "B2u (∥ b)", "relative_intensity": 6, "raman_active": false, "kinetic_energy": "Cs 79%"}, {"frequency_cm-1": 69, "symmetry": "B1u (∥ c)", "relative_intensity": 1, "raman_active": false, "kinetic_energy": "Cs 94%"}, {"frequency_cm-1": 69, "symmetry": "B2g", "relative_intensity": null, "raman_active": true, "kinetic_energy": "Cs 91%"}, {"frequency_cm-1": 70, "symmetry": "Au", "relative_intensity": null, "raman_active": false, "kinetic_energy": "Cs 51%, O 42%"}, {"frequency_cm-1": 72, "symmetry": "B3g", "relative_intensity": null, "raman_active": true, "kinetic_energy": "O 57%, Cs 38%"}, {"frequency_cm-1": 72, "symmetry": "B1g", "relative_intensity": null, "raman_active": true, "kinetic_energy": "Cs 99%"}, {"frequency_cm-1": 72, "symmetry": "B1u (∥ c)", "relative_intensity": 0, "raman_active": false, "kinetic_energy": "Cs 83%"}, {"frequency_cm-1": 72, "symmetry": "Ag", "relative_intensity": null, "raman_active": true, "kinetic_energy": "Cs 52%, As 25%, O 24%"}, {"frequency_cm-1": 75, "symmetry": "B2u (∥ b)", "relative_intensity": 2, "raman_active": false, "kinetic_energy": "O 62%, Cs 34%", "motion": "turns AsO₄ groups"}, {"frequency_cm-1": 75, "symmetry": "B1g", "relative_intensity": null, "raman_active": true, "kinetic_energy": "Cs 77%, O 19%"}, {"frequency_cm-1": 77, "symmetry": "Au", "relative_intensity": null, "raman_active": false, "kinetic_energy": "Cs 90%"}, {"frequency_cm-1": 79, "symmetry": "B3g", "relative_intensity": null, "raman_active": true, "kinetic_energy": "Cs 96%"}, {"frequency_cm-1": 81, "symmetry": "B3u (∥ a)", "relative_intensity": 9, "raman_active": false, "kinetic_energy": "Cs 57%, O 28%, As 15%"}, {"frequency_cm-1": 83, "symmetry": "B1u (∥ c)", "relative_intensity": 4, "raman_active": false, "kinetic_energy": "Cs 81%"}, {"frequency_cm-1": 85, "symmetry": "B2g", "relative_intensity": null, "raman_active": true, "kinetic_energy": "Cs 64%, As 19%, O 17%"}, {"frequency_cm-1": 89, "symmetry": "B3u (∥ a)", "relative_intensity": 0, "raman_active": false, "kinetic_energy": "Cs 95%"}, {"frequency_cm-1": 93, "symmetry": "B3u (∥ a)", "relative_intensity": 3, "raman_active": false, "kinetic_energy": "Cs 49%, As 26%, O 25%"}, {"frequency_cm-1": 101, "symmetry": "B2g", "relative_intensity": null, "raman_active": true, "kinetic_energy": "Cs 44%, As 29%, O 27%"}, {"frequency_cm-1": 103, "symmetry": "Ag", "relative_intensity": null, "raman_active": true, "kinetic_energy": "Cs 61%, O 26%"}, {"frequency_cm-1": 104, "symmetry": "B1u (∥ c)", "relative_intensity": 17, "raman_active": false, "kinetic_energy": "Cs 46%, O 32%, As 22%"}, {"frequency_cm-1": 107, "symmetry": "B3u (∥ a)", "relative_intensity": 8, "raman_active": false, "kinetic_energy": "Cs 42%, O 34%, As 24%"}, {"frequency_cm-1": 109, "symmetry": "Ag", "relative_intensity": null, "raman_active": true, "kinetic_energy": "O 40%, As 36%, Cs 24%", "motion": "shifts AsO₄ groups"}, {"frequency_cm-1": 112, "symmetry": "B2u (∥ b)", "relative_intensity": 15, "raman_active": false, "kinetic_energy": "O 62%, Cs 20%, As 19%"}, {"frequency_cm-1": 113, "symmetry": "Au", "relative_intensity": null, "raman_active": false, "kinetic_energy": "O 92%", "motion": "turns AsO₄ groups"}, {"frequency_cm-1": 113, "symmetry": "B3g", "relative_intensity": null, "raman_active": true, "kinetic_energy": "O 61%, As 23%, Cs 16%"}, {"frequency_cm-1": 118, "symmetry": "B1u (∥ c)", "relative_intensity": 5, "raman_active": false, "kinetic_energy": "O 55%, As 34%", "motion": "shifts AsO₄ groups"}, {"frequency_cm-1": 120, "symmetry": "B3u (∥ a)", "relative_intensity": 10, "raman_active": false, "kinetic_energy": "O 77%", "motion": "turns AsO₄ groups"}, {"frequency_cm-1": 121, "symmetry": "Au", "relative_intensity": null, "raman_active": false, "kinetic_energy": "O 66%, As 27%"}, {"frequency_cm-1": 122, "symmetry": "B1g", "relative_intensity": null, "raman_active": true, "kinetic_energy": "O 87%", "motion": "turns AsO₄ groups"}, {"frequency_cm-1": 123, "symmetry": "B2u (∥ b)", "relative_intensity": 4, "raman_active": false, "kinetic_energy": "O 84%", "motion": "turns AsO₄ groups"}, {"frequency_cm-1": 126, "symmetry": "B2g", "relative_intensity": null, "raman_active": true, "kinetic_energy": "O 63%, As 19%, Cs 18%"}, {"frequency_cm-1": 131, "symmetry": "Ag", "relative_intensity": null, "raman_active": true, "kinetic_energy": "O 83%", "motion": "turns AsO₄ groups"}, {"frequency_cm-1": 134, "symmetry": "B1u (∥ c)", "relative_intensity": 0, "raman_active": false, "kinetic_energy": "O 63%, As 22%, Cs 15%"}, {"frequency_cm-1": 134, "symmetry": "B1g", "relative_intensity": null, "raman_active": true, "kinetic_energy": "O 64%, As 35%"}, {"frequency_cm-1": 136, "symmetry": "B2g", "relative_intensity": null, "raman_active": true, "kinetic_energy": "O 62%, As 22%, Cs 16%"}, {"frequency_cm-1": 137, "symmetry": "B3g", "relative_intensity": null, "raman_active": true, "kinetic_energy": "O 87%", "motion": "turns AsO₄ groups"}, {"frequency_cm-1": 300, "symmetry": "Ag", "relative_intensity": null, "raman_active": true, "kinetic_energy": "O 100%", "motion": "bends AsO₄ groups"}, {"frequency_cm-1": 304, "symmetry": "B2g", "relative_intensity": null, "raman_active": true, "kinetic_energy": "O 98%", "motion": "bends AsO₄ groups"}, {"frequency_cm-1": 306, "symmetry": "B2u (∥ b)", "relative_intensity": 0, "raman_active": false, "kinetic_energy": "O 100%", "motion": "bends AsO₄ groups"}, {"frequency_cm-1": 307, "symmetry": "B1u (∥ c)", "relative_intensity": 0, "raman_active": false, "kinetic_energy": "O 99%", "motion": "bends AsO₄ groups"}, {"frequency_cm-1": 307, "symmetry": "B1g", "relative_intensity": null, "raman_active": true, "kinetic_energy": "O 100%", "motion": "bends AsO₄ groups"}, {"frequency_cm-1": 317, "symmetry": "B3g", "relative_intensity": null, "raman_active": true, "kinetic_energy": "O 99%", "motion": "bends AsO₄ groups"}, {"frequency_cm-1": 319, "symmetry": "Au", "relative_intensity": null, "raman_active": false, "kinetic_energy": "O 99%", "motion": "bends AsO₄ groups"}, {"frequency_cm-1": 322, "symmetry": "B3u (∥ a)", "relative_intensity": 0, "raman_active": false, "kinetic_energy": "O 98%", "motion": "bends AsO₄ groups"}, {"frequency_cm-1": 373, "symmetry": "B3u (∥ a)", "relative_intensity": 37, "raman_active": false, "kinetic_energy": "O 72%, As 28%", "motion": "bends AsO₄ groups"}, {"frequency_cm-1": 374, "symmetry": "Ag", "relative_intensity": null, "raman_active": true, "kinetic_energy": "O 73%, As 26%", "motion": "bends AsO₄ groups"}, {"frequency_cm-1": 375, "symmetry": "B1u (∥ c)", "relative_intensity": 30, "raman_active": false, "kinetic_energy": "O 74%, As 26%", "motion": "bends AsO₄ groups"}, {"frequency_cm-1": 376, "symmetry": "Ag", "relative_intensity": null, "raman_active": true, "kinetic_energy": "O 73%, As 27%", "motion": "bends AsO₄ groups"}, {"frequency_cm-1": 377, "symmetry": "B2g", "relative_intensity": null, "raman_active": true, "kinetic_energy": "O 74%, As 25%", "motion": "bends AsO₄ groups"}, {"frequency_cm-1": 379, "symmetry": "B2u (∥ b)", "relative_intensity": 40, "raman_active": false, "kinetic_energy": "O 75%, As 25%", "motion": "bends AsO₄ groups"}, {"frequency_cm-1": 384, "symmetry": "B3u (∥ a)", "relative_intensity": 0, "raman_active": false, "kinetic_energy": "O 75%, As 25%", "motion": "bends AsO₄ groups"}, {"frequency_cm-1": 384, "symmetry": "B3g", "relative_intensity": null, "raman_active": true, "kinetic_energy": "O 77%, As 23%", "motion": "bends AsO₄ groups"}, {"frequency_cm-1": 386, "symmetry": "Au", "relative_intensity": null, "raman_active": false, "kinetic_energy": "O 78%, As 22%", "motion": "bends AsO₄ groups"}, {"frequency_cm-1": 393, "symmetry": "B2g", "relative_intensity": null, "raman_active": true, "kinetic_energy": "O 80%, As 20%", "motion": "bends AsO₄ groups"}, {"frequency_cm-1": 397, "symmetry": "B1u (∥ c)", "relative_intensity": 6, "raman_active": false, "kinetic_energy": "O 80%, As 20%", "motion": "bends AsO₄ groups"}, {"frequency_cm-1": 406, "symmetry": "B1g", "relative_intensity": null, "raman_active": true, "kinetic_energy": "O 83%, As 17%", "motion": "bends AsO₄ groups"}, {"frequency_cm-1": 760, "symmetry": "Ag", "relative_intensity": null, "raman_active": true, "kinetic_energy": "O 79%, As 21%", "motion": "stretches As–O antisymmetrically"}, {"frequency_cm-1": 761, "symmetry": "B3u (∥ a)", "relative_intensity": 97, "raman_active": false, "kinetic_energy": "O 79%, As 21%", "motion": "stretches As–O antisymmetrically"}, {"frequency_cm-1": 769, "symmetry": "B1u (∥ c)", "relative_intensity": 88, "raman_active": false, "kinetic_energy": "O 79%, As 21%", "motion": "stretches As–O antisymmetrically"}, {"frequency_cm-1": 769, "symmetry": "B2g", "relative_intensity": null, "raman_active": true, "kinetic_energy": "O 80%, As 20%", "motion": "stretches As–O antisymmetrically"}, {"frequency_cm-1": 773, "symmetry": "Ag", "relative_intensity": null, "raman_active": true, "kinetic_energy": "O 81%, As 19%", "motion": "stretches As–O antisymmetrically"}, {"frequency_cm-1": 778, "symmetry": "B2u (∥ b)", "relative_intensity": 100, "raman_active": false, "kinetic_energy": "O 78%, As 22%", "motion": "stretches As–O antisymmetrically"}, {"frequency_cm-1": 778, "symmetry": "B3u (∥ a)", "relative_intensity": 6, "raman_active": false, "kinetic_energy": "O 82%, As 18%", "motion": "stretches As–O antisymmetrically"}, {"frequency_cm-1": 782, "symmetry": "B1u (∥ c)", "relative_intensity": 0, "raman_active": false, "kinetic_energy": "O 96%", "motion": "stretches As–O"}, {"frequency_cm-1": 782, "symmetry": "Au", "relative_intensity": null, "raman_active": false, "kinetic_energy": "O 78%, As 22%", "motion": "stretches As–O antisymmetrically"}, {"frequency_cm-1": 783, "symmetry": "B3u (∥ a)", "relative_intensity": 0, "raman_active": false, "kinetic_energy": "O 97%", "motion": "stretches As–O"}, {"frequency_cm-1": 784, "symmetry": "B2g", "relative_intensity": null, "raman_active": true, "kinetic_energy": "O 98%", "motion": "stretches As–O symmetrically"}, {"frequency_cm-1": 784, "symmetry": "Ag", "relative_intensity": null, "raman_active": true, "kinetic_energy": "O 98%", "motion": "stretches As–O symmetrically"}, {"frequency_cm-1": 787, "symmetry": "B3g", "relative_intensity": null, "raman_active": true, "kinetic_energy": "O 78%, As 22%", "motion": "stretches As–O antisymmetrically"}, {"frequency_cm-1": 789, "symmetry": "B1u (∥ c)", "relative_intensity": 11, "raman_active": false, "kinetic_energy": "O 82%, As 18%", "motion": "stretches As–O antisymmetrically"}, {"frequency_cm-1": 795, "symmetry": "B2g", "relative_intensity": null, "raman_active": true, "kinetic_energy": "O 79%, As 21%", "motion": "stretches As–O antisymmetrically"}, {"frequency_cm-1": 798, "symmetry": "B1g", "relative_intensity": null, "raman_active": true, "kinetic_energy": "O 77%, As 23%", "motion": "stretches As–O antisymmetrically"}]}, "structure": {"cell": {"a": 12.536, "b": 9.062, "c": 6.63}, "sites": [["Cs", "4c", 0.0755, 0.25, 0.1423], ["Cs", "8d", 0.1451, 0.0071, 0.6882], ["As", "4c", 0.3871, 0.25, 0.7738], ["O", "4c", 0.2713, 0.25, 0.909], ["O", "4c", 0.4909, 0.25, 0.9404], ["O", "8d", 0.1069, 0.5953, 0.1291]], "relaxed_in": "r²SCAN", "starting_structure": "a measured one from the Crystallography Open Database"}, "ground_state": {"method": "r²SCAN", "program": "dft", "energy_above_hull_meV_per_atom": 0, "magnetic_order": "none"}, "notes_on_the_results": {"notes": ["The second strongest line, at 761 cm⁻¹, is 97% as strong as the strongest, so a small error could make them change places.", "The Born charges, as means over directions and each element's atoms, are 1.34 for Cs, 3.03 for As and −1.77 for O. A line's dipole needn't follow from the mean Born charges, since their principal values run from −2.51 to −1.27 for O."]}, "run_times": {"this_property": ["r²SCAN DFPT Γ-point phonons, permittivity and Born charges with their ground state (32 atoms, 12 k-points, further k-points of its own for the field's response): 7 s on one H100 GPU."]}}